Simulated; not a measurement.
{"formula": "Ba2CuAu3As4", "space_group": "P-4m2", "property": "relaxed structure and formation energy", "method": {"name": "r²SCAN", "program": "dft", "known_error": "On compounds other than oxides and halides in our tests, it missed measured formation enthalpies by 0.06 eV per atom and volumes by 1.6% on average. Its competing phases and elements may have used any of our builds. Put on one zero, their energies agreed within 0.13 meV per atom in nine of ten, but about one magnetic run in fifty ended in another state."}, "notes": ["A learned potential took the relaxation's first steps, and DFT finished it. No distortion of lower symmetry was looked for, except any that an order of spins or orbitals brings, so the crystal may be unstable against one.", "The values with spin–orbit coupling rest on a further run, with no atom moved. All the others leave it out.", "The hull is built from a list of measured and predicted phases of these elements, in the same method. Most of those were relaxed by a learned potential and then loosely by DFT, which in a few left the potential's cell as it was.", "In our tests the cohesive energies of 22 transition metals missed by 0.4 eV per atom on average, and a compound carries its elements' errors in proportion.", "The states at the Fermi level are averaged over about 0.1 eV.", "A label such as Au1 counts that element's sites, in the structure's order.", "The formation energy is relative to bcc Ba, fcc Cu, fcc Au and black As (not its usual form).", "Our list of phases has no other structure of this formula, so none was compared."], "structure": {"cell": {"a": 4.659, "c": 10.391}, "sites": [["Ba", "2g", 0, 0.5, 0.2468], ["Cu", "1a", 0, 0, 0], ["Au", "1b", 0.5, 0.5, 0], ["Au", "2g", 0, 0.5, 0.6221], ["As", "1c", 0.5, 0.5, 0.5], ["As", "1d", 0, 0, 0.5], ["As", "2g", 0, 0.5, 0.8761]], "relaxed_in": "r²SCAN", "before_relaxation": {"source": "a calculated one from the Alexandria database", "space_group": "P-4m2", "cell": {"a": 4.683, "c": 10.597}, "sites": [["Ba", "2g", 0, 0.5, 0.2469], ["Cu", "1a", 0, 0, 0], ["Au", "1b", 0.5, 0.5, 0], ["Au", "2g", 0, 0.5, 0.626], ["As", "1c", 0.5, 0.5, 0.5], ["As", "1d", 0, 0, 0.5], ["As", "2g", 0, 0.5, 0.8764]]}}, "values": {"formation_energy_eV_per_atom": -0.604, "energy_above_hull_meV_per_atom": 77, "cohesive_energy_eV_per_atom": 3.58, "band_gap_eV": 0.0, "states_at_fermi_level_per_eV_per_atom": 0.41, "unenhanced_sommerfeld_coefficient_mJ_per_K2_per_mol_of_atoms": 0.96, "density_g_per_cm3": 9.05, "volume_Å3_per_atom": 22.55, "magnetic_order": "none", "formation_energy_with_spin_orbit_eV_per_atom": -0.612, "band_gap_with_spin_orbit_eV": 0.0, "states_at_fermi_level_with_spin_orbit_per_eV_per_atom": 0.41, "dimensions_of_bonding": 3, "is_polar": false, "nearest_neighbours_Å": {"Au–As": 2.64, "Cu–As": 2.66, "Ba–Cu": 3.46}, "neighbours": {"Ba": "2 Cu at 3.46 Å, 6 Au (2 at 3.46 and 4 at 3.56 Å) and 8 As (4 at 3.51 and 4 at 3.53 Å) [1 more As at 3.85 Å]", "Cu": "4 As at 2.66 Å, 4 Au at 3.29 Å and 4 Ba at 3.46 Å [CuAs₄ tetrahedron, angles 104 to 122°]", "Au1": "4 As at 2.66 Å, 4 Cu at 3.29 Å and 4 Ba at 3.46 Å [AuAs₄ tetrahedron, angles 104 to 122°]", "Au2": "5 As (1 at 2.64 and 4 at 2.65 Å) and 4 Ba at 3.56 Å [distorted AuAs₅ square pyramid]", "As1 and As2": "4 Au at 2.65 Å and 4 Ba at 3.51 Å", "As3": "3 Au (1 at 2.64 and 2 at 2.66 Å), 2 Cu at 2.66 Å and 4 Ba at 3.53 Å"}, "lowest_mixture_of_other_formulas": [{"formula": "BaAu2As4", "space_group": "Fddd", "share_of_atoms": 0.467, "formation_energy_eV_per_atom": -0.517, "structure_is_by_analogy": true}, {"formula": "BaAuAs", "space_group": "P6_3/mmc", "share_of_atoms": 0.4, "formation_energy_eV_per_atom": -1.085, "structure_is_from": "the Materials Project"}, {"formula": "Cu3Au", "space_group": "Pm-3m", "share_of_atoms": 0.133, "formation_energy_eV_per_atom": -0.041, "structure_is_from": "the Materials Project"}], "energy_above_that_mixture_meV_per_atom": 77}, "notes_on_the_results": {"notes": ["Through its 8 As, Ba shares faces with 4 Ba and 5 Au, edges with 4 Ba, 2 Cu and 2 Au, and corners with 4 Ba, 4 Cu and 8 Au. Through its 4 As, Cu shares edges with 4 Ba and 4 Au, and corners with 8 Ba, 4 Cu (Cu–As–Cu 122°) and 4 Au. Through its 4 As, Au1 shares edges with 4 Ba and 4 Cu, and corners with 8 Ba and 8 Au (Au–As–Au 119 to 122°). Through its 5 As, Au2 shares faces with 5 Ba, edges with 4 Au, and corners with 4 Ba, 2 Cu and 6 Au (Au–As–Au 119 to 123°).", "No lower state came from starting with parallel spins."]}, "run_times": {"relaxation_and_ground_state": ["The learned potential PET-MAD, first guess at the structure, which DFT may not use (10 atoms): 17 s on 4 vCPUs (AMD EPYC).", "r²SCAN single point, 5 runs (10 atoms): from 9 s (144 k-points, light settings) to 23 s (144 k-points, spin-polarised, light settings) on 4 vCPUs (AMD EPYC), summing to 77 s.", "r²SCAN relaxation (10 atoms, 192 k-points, 5 steps): 14 s on 16 vCPUs (AMD EPYC).", "r²SCAN single point with band energies (10 atoms, 196 k-points, bands at 121 k-points): 18 s on 16 vCPUs (AMD EPYC).", "r²SCAN single point with density of states (10 atoms, 147 k-points, 1,176-point k-mesh for the density of states): 21 s on 16 vCPUs (AMD EPYC).", "r²SCAN+SOC single point with density of states (10 atoms, 147 k-points, 1,176-point k-mesh for the density of states): 50 s on 16 vCPUs (AMD EPYC).", "Together these used 34 vCPU-minutes."]}}